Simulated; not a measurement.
{"formula": "InGaF4", "space_group": "C2/m", "property": "Bader charges", "method": {"name": "r²SCAN, with Bader's analysis of the density", "program": "our DFT code", "known_error": "In our tests on over 100 crystals, our DFT code's and VASP's mean charges of an element differed by 0.01 e in the median, and by about 0.3 e at most, in perchlorates, where our DFT code's match a calculation with all the electrons."}, "notes": ["A Bader charge is not an oxidation state: in a salt it's usually smaller, and in an alloy it also counts how the atoms share the space.", "Our own script averages the atoms' charges, and gives any maximum of the density on a bond between two like atoms of a non-metal or metalloid to those atoms.", "The remaining notes are on the crystal's structure and ground state.", "The gap of a halide in r²SCAN is typically 25 to 35% too narrow, by our tests."], "values": {"mean_charges_e": {"In": 0.94, "Ga": 2.22, "F": -0.79}, "mean_basin_volumes_Å3": {"In": 26.6, "Ga": 6.5, "F": 13.5}}, "structure": {"cell": {"a": 7.504, "b": 7.32, "c": 7.323, "beta": 120.02}, "sites": [["In", "4i", 0.2559, 0, 0.4855], ["Ga", "4e", 0.25, 0.25, 0], ["F", "4g", 0, 0.1964, 0], ["F", "4i", 0.2615, 0, 0.9225], ["F", "8j", 0.1016, 0.3097, 0.7172]], "relaxed_in": "r²SCAN", "starting_structure": "a calculated one from the Open Quantum Materials Database"}, "ground_state": {"method": "r²SCAN", "program": "our DFT code", "energy_above_hull_meV_per_atom": 11, "magnetic_order": "none"}, "notes_on_the_results": {"notes": ["The remaining notes are on the crystal's structure and ground state.", "The crystal lies 11 meV per atom above another structure of this formula, one from OQMD in space group C2/c."]}, "run_times": {"this_property": ["Our DFT code, r²SCAN single point with Bader charges (12 atoms, 200 k-points): 16 s on 4 vCPUs (AMD EPYC)."]}}